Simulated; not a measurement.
{"fragment": "CH3NC(CH3)NCH2", "formula": "C4H8N2", "face": "η₂-CuAl(001)", "about": "Part of a network of reactions for the thermal atomic layer deposition of CuAl on itself. The slab was cut from the crystal at rev-vdW-DF2's lattice (a = 12.064, b = 4.085, c = 6.914 Å), and is 11.3 Å thick, with its lowest 70% of atoms held and Al and Cu outermost. That cell is monoclinic, with β = 124.9°. In rev-vdW-DF2 it had the lowest surface energy of 43 endings of 6 low-index faces that aren't polar, each in its smallest cell, at chemical potentials midway between those of the film's equilibria with its two neighbouring solids. In rev-vdW-DF2's tests of this slab with Cl, CO and an adatom, a finer k-mesh than the energies' moved an energy of adsorption by up to 0.02 eV (1.6%), a wider cell (where the site was the same) by 0.01 eV (1.1%), and more held layers by 0.05 eV (3.6%), where the percentages are of those energies' mean size. The film is taken to be this form of the crystal, though it may grow in another, or be amorphous.", "method": "Plane-wave PAW DFT. rev-vdW-DF2 made the structures and vibrations, from starts that learned potentials proposed, and r²SCAN+rVV10, optB88-vdW and RPBE are single points on those structures. optB88-vdW is close kin to rev-vdW-DF2, so their agreement shows little, and RPBE has no dispersion, so it binds large fragments too weakly. A star marks what is adsorbed. Each fragment is alone in its cell on a clean face, where a film that grows is crowded and rough. Energies are electronic, with no zero-point energy unless they say so. The slab is Al60Cu55, with its lowest 80 atoms held, in a cell of 1.23 nm² by 30 Å, with a dipole correction. Its k-mesh is 2×2 shifted for structures and 3×3 shifted for energies, which are extrapolated from a Gaussian smearing of 0.2 eV. Each energy had a search for lower electronic states. rev-vdW-DF2's also tested for a magnet, and the other methods have spin only where it found one. Free molecules and solids were relaxed in rev-vdW-DF2 too, in cells and meshes of their own, and each method has one cutoff for them and the slab. Atoms count as bonded within 1.22 times the sum of their covalent radii plus 0.1 Å, and hollows of different stacking aren't told apart. Wavenumbers are with the slab held still, so by the reduced mass the stretch of a bond to one of its atoms is too low, by up to about half where that atom is much the lighter.", "search": "The learned potential PET-MAD relaxed 112 starts, which were made by docking it at random sites. It then tried 96 changes to the lowest. Another learned potential relaxed 144 more starts. DFT relaxed 2 of the proposed structures.", "known_errors": ["Against 9 binding energies of H, O and small molecules on Ru, Rh and Ir, derived from measurements, the mean absolute error was 0.33 eV (29% of the mean size) in rev-vdW-DF2, 0.49 (43%) in r²SCAN+rVV10, 0.33 (29%) in optB88-vdW and 0.29 (25%) in RPBE. In rev-vdW-DF2, all of them were too strong. RPBE's error is mostly that of NH₃ and two alkanes, which it binds too weakly or not at all. In rev-vdW-DF2, 7 differences between them of over 0.2 eV (0.61 on average) were 25% off, and 100% had the right sign. So rev-vdW-DF2 missed our pass mark (0.2 eV and 25%, with differences under 50% off and 85% right in sign). Trends between faces are barely tested. No measured case had a halogen, a precursor or a large ligand, or was on Mo or a compound.", "A random 75 early fragments were searched again, about three times as hard and from another seed. In rev-vdW-DF2 that found a state over 0.1 eV lower (3% of a mean formation energy) in 6 of them, by at most 0.8 eV. The larger ones among them had had about 50 to 65 starts on PET-MAD, where later ones have 112."], "adsorption_energy_eV": {"reaction": "CH3NC(CH3)NCH2(g) → CH3NC(CH3)NCH2*", "rev-vdW-DF2": -3.63, "r²SCAN+rVV10": -3.79, "optB88-vdW": -3.78, "RPBE": -2.44, "range": "1.35 eV, 40% of their mean size (0.16 eV without RPBE)", "signs": "agree"}, "formation_energy_eV": {"reaction": "4 CH4(g) + 2 NH3(g) → CH3NC(CH3)NCH2* + 7 H2(g)", "rev-vdW-DF2": 2.51, "r²SCAN+rVV10": 3.13, "optB88-vdW": 2.25, "RPBE": 4.34, "range": "2.09 eV, 68% of their mean size (0.88 eV without RPBE)", "signs": "agree"}, "desorption": {"about": "Whole, by detailed balance with an ideal gas, assuming that every collision sticks with no barrier, on 15 sites a nm². It may react sooner. The adsorbate's atoms vibrate harmonically on a rigid slab, with imaginary modes and those under 50 cm⁻¹ raised to that, which understates the entropy of what is loosely bound.", "°C": [200, 300, 400], "rev-vdW-DF2_zero_point_change_on_adsorbing_eV": 0.07, "free_energy_of_adsorption_at_10_Pa_eV": {"rev-vdW-DF2": [-2.08, -1.76, -1.45], "r²SCAN+rVV10": [-2.24, -1.92, -1.61], "optB88-vdW": [-2.23, -1.91, -1.6], "RPBE": [-0.89, -0.58, -0.27]}, "log10_rate_constant_per_s": {"rev-vdW-DF2": [-18.2, -11.6, -7.0], "r²SCAN+rVV10": [-19.9, -13.0, -8.2], "optB88-vdW": [-19.8, -12.9, -8.1], "RPBE": [-5.5, -1.2, 1.9], "range": [14.4, 11.8, 10.1], "range_without_RPBE": [1.7, 1.4, 1.2]}}, "in_rev-vdW-DF2": {"bonded": "C to 1 Al; N to 1 Al (×2)", "bonds_to_the_slab_Å": {"C1–Al(s)": [2.06], "N4–Al(s)": [1.95], "N10–Al(s)": [1.94]}, "own_bonds_Å": {"C1–N4": 1.47, "N4–C5": 1.34, "C5–C6": 1.51, "C5–N10": 1.34, "N10–C11": 1.46}, "bader_charge_e": -1.6, "bader_charges_e": {"C1": -0.28, "N4": -1.37, "C5": 1.01, "C6": 0.01, "N10": -1.36, "C11": 0.32}, "work_function_eV": {"clean": 4.09, "with_it": 3.47}, "largest_move_of_a_slab_atom_Å": 0.5, "wavenumbers_cm-1": "63 81 114 164 185 210 234 247 267 357 385 475 535 544 607 679 827 931 991 1008 1077 1083 1110 1130 1169 1341 1373 1388 1398 1418 1432 1444 1446 1483 2907 2913 2940 2964 2989 2992 2998 3062", "poses_and_their_eV_above_it_on_the_structures_mesh": [["C to 1 Al; N to 1 Al (×2)", 0.0], ["C to 1 Al; N to 1 Al (×2)", 0.4]], "structure_Å": "C1 0.00 0.00 1.97; H2 -0.20 1.08 2.09; H3 -0.38 -0.53 2.86; N4 1.43 -0.27 1.75; C5 2.03 -1.17 2.55; C6 1.75 -1.20 4.03; H7 1.23 -2.12 4.33; H8 1.14 -0.33 4.33; H9 2.70 -1.17 4.58; N10 2.87 -2.07 2.01; C11 3.77 -2.82 2.90; H12 4.39 -3.48 2.29; H13 3.22 -3.45 3.62; H14 4.43 -2.14 3.46; Al(s) -0.92 -0.74 0.28; Al(s) 2.21 0.58 0.17; Al(s) 2.54 -2.75 0.23"}, "run_times": ["a search for a fragment's poses with the learned potential PET-MAD (129 atoms): 1,159 s on 16 vCPUs (Intel Xeon).", "relaxations with a learned potential, and not DFT (129 atoms): 28 s on one shared H100.", "rev-vdW-DF2 relaxation of a slab, 3 runs (115 to 129 atoms): 109 to 385 s each on 16 vCPUs (AMD EPYC, Intel Xeon).", "rev-vdW-DF2 single point on a slab, with a search for lower electronic states, 3 runs (115 to 129 atoms): 36 to 892 s each on 16 vCPUs (AMD EPYC, Intel Xeon).", "r²SCAN+rVV10 single point on a slab, with a search for lower electronic states, 2 runs (115 to 129 atoms): 228 to 526 s each on 16 vCPUs (AMD EPYC, Intel Xeon).", "optB88-vdW single point on a slab, with a search for lower electronic states, 2 runs (115 to 129 atoms): 113 to 135 s each on 16 vCPUs (Intel Xeon).", "RPBE single point on a slab, with a search for lower electronic states, 2 runs (115 to 129 atoms): 85 s each on 16 vCPUs (AMD EPYC, Intel Xeon).", "rev-vdW-DF2 force constants of an adsorbate by finite differences in the DFT code, 3 runs (129 atoms): 530 to 1,521 s each on 16 vCPUs (AMD EPYC, Intel Xeon)."]}